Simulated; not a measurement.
{"formula": "Ra3Tc2O9", "space_group": "R-3m", "property": "band gap", "method": {"name": "HSE06, without phonons or spin–orbit coupling", "program": "dft", "known_error": "In our one test on a magnet of a 4d or 5d metal HSE06's gap was about 2 eV wider than the measured one, and in 44 magnetic insulators of 3d metals it missed by 0.7 eV on average."}, "notes": ["The least direct gap is taken within one spin.", "HSE06's band edges were sought on its k-mesh, at points where the ground state's bands lie at or near their edges, and where its own levels pointed to a narrower gap. So a place that symmetry doesn't fix is usually taken from those bands, and is only rough.", "HSE06 with spin–orbit coupling isn't set up here for magnets.", "Spin–orbit coupling, which is left out, may change this gap.", "An atomic sphere holds only a third to three quarters of a 4d or 5d ion's spin.", "Coordinates of k are in the reciprocal axes of the conventional cell.", "The remaining notes are on the crystal's structure and ground state.", "Nearly all the compounds of Ra from which the hull is built are copies of like elements' compounds, so a missing competing phase is likelier than usual.", "Without a U, r²SCAN can turn an insulating oxide or halide with moments into a metal.", "r²SCAN can give a metal moments that are too large, or that the real one lacks, and can choose the wrong order."], "caution": "Some of these results are doubtful; see the notes after them.", "values": {"band_gap_eV": 0.78, "gap_type": "indirect", "valence_top_at": "near k = (0.19, 0.19, 0)", "conduction_bottom_at": "zone-boundary point k = (0, 0, 1.5)", "least_direct_gap_eV": 1.0, "least_direct_gap_at": "zone-boundary point k = (0, 0.5, 1)", "band_gap_with_spin_orbit_eV": null, "sizes_of_the_largest_moments_within_atomic_spheres_μB": {"Tc": 0.48, "O": 0.11}}, "structure": {"cell": {"a": 5.81, "c": 21.132}, "sites": [["Ra", "3a", 0, 0, 0], ["Ra", "6c", 0, 0, 0.2148], ["Tc", "6c", 0, 0, 0.392], ["O", "9e", 0.5, 0, 0], ["O", "18h", 0.1543, 0.8457, 0.5637]], "relaxed_in": "r²SCAN", "starting_structure": "a guess, made by putting other elements into another crystal's structure, with its cell estimated from like compounds, by learned potentials and a fit to DFT's volumes"}, "ground_state": {"method": "r²SCAN", "program": "dft", "energy_above_hull_meV_per_atom": 0, "band_gap_eV": 0.0, "band_gap_with_spin_orbit_eV": 0.0, "magnetic_order": "ferromagnetic"}, "notes_on_the_results": {"notes": ["Both edges belong to the majority spin.", "HSE06's state is the lower of two that were found with the d or f orbitals filled differently, by 3 meV per atom.", "HSE06 can hold up moments and open a false gap in a compound of a 4d or 5d metal that is really a metal, as many ruthenates and molybdates are.", "The structure was relaxed as a metal's, since r²SCAN leaves it no gap.", "The remaining notes are on the crystal's structure and ground state.", "The Tc ions lie on a symmetry axis and, by a rough count from the net moment, may have their d level partly filled. Uniform strains that split it led to no clearly lower state, but no run started from a Jahn–Teller distortion that alternates from ion to ion. So r²SCAN could have missed a gap that needs such a distortion, or an order of the orbitals or charges."]}, "run_times": {"this_property": ["HSE06 single point with band energies, 3 runs (14 atoms, 108 k-points, spin-polarised): from 4.4 min (bands at 7 k-points) to 6.2 min (bands at 9 k-points) on 32 vCPUs (Intel Xeon), summing to 15 min.", "PBEsol+U single point, 5 runs (14 atoms, 16 k-points, spin-polarised): 7 to 82 s each on 4 vCPUs (Intel Xeon), summing to 2.6 min.", "PBEsol+U search for the lowest filling of the orbitals (14 atoms, 16 k-points, spin-polarised, light settings): 8.0 min on 4 vCPUs (Intel Xeon).", "Together these used 8.9 vCPU-hours."]}}